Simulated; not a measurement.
{"formula": "C18H10FeN6Ni", "space_group": "Pnnm", "property": "spin–orbit splittings at the band edges", "method": {"name": "r²SCAN with spin–orbit coupling", "program": "dft", "known_error": "In our tests on 11 semiconductors with no atom heavier than tellurium, r²SCAN's split-off energies were typically 5% under the measured ones (in Carrier and Wei, arXiv:cond-mat/0403409), while its gaps are usually too narrow, and its spin splittings have had only one test against measurement (Sakano et al., arXiv:1205.3005)."}, "notes": ["The bands, and so the gap, were made self-consistent with spin–orbit coupling, with no atom moved.", "The crystal has an inversion, which with time reversal keeps every level twofold, so no band's spins are split.", "Coordinates of k are in the reciprocal axes of the conventional cell.", "The remaining notes are on the crystal's structure and ground state.", "The gap in r²SCAN+rVV10 is typically 20 to 30% too narrow, by our tests."], "values": {"r²SCAN_gap_without_the_coupling_eV": 1.95, "r²SCAN_gap_with_the_coupling_eV": 1.94, "valence_top_at": "zone-boundary point k = (0.5, 0, 0.5)", "conduction_bottom_at": "Γ", "valence_spin_splitting_meV": 0, "valence_spin_splitting_coefficient_α_eV_Å": 0, "conduction_spin_splitting_meV": 0, "conduction_spin_splitting_coefficient_α_eV_Å": 0}, "structure": {"cell": {"a": 6.807, "b": 16.982, "c": 6.903}, "sites": [["Fe", "2a", 0, 0, 0], ["Ni", "2c", 0, 0.5, 0], ["C", "4g", 0.0374, 0.249, 0], ["C", "4g", 0.0763, 0.1681, 0], ["C", "4g", 0.1592, 0.7266, 0], ["C", "4g", 0.1938, 0.3041, 0], ["C", "4g", 0.2537, 0.8622, 0], ["C", "4g", 0.3046, 0.7834, 0], ["C", "4g", 0.3241, 0.3522, 0], ["C", "8h", 0.1864, 0.5146, 0.1873], ["N", "4g", 0.0658, 0.8864, 0], ["N", "8h", 0.1921, 0.0159, 0.1945], ["H", "4g", 0.1938, 0.6643, 0], ["H", "4g", 0.2257, 0.1463, 0], ["H", "4g", 0.364, 0.908, 0], ["H", "4g", 0.4379, 0.3954, 0], ["H", "4g", 0.458, 0.7667, 0]], "relaxed_in": "r²SCAN+rVV10", "starting_structure": "a measured one from the Crystallography Open Database"}, "ground_state": {"method": "r²SCAN+rVV10", "program": "dft", "energy_above_hull_meV_per_atom": 340, "magnetic_order": "none"}, "notes_on_the_results": {"notes": ["Without the coupling, neither edge is a threefold level that lies clear of the other bands, so no split-off energy is given.", "The remaining notes are on the crystal's structure and ground state.", "Its volume ends 12% smaller than in the measured structure from which it began. The calculation leaves out thermal and zero-point expansion.", "The crystal's relaxation began in space group P2_12_12 with 72 atoms in the primitive cell, and ended within 0.03 Å of the higher symmetry of space group Pnnm."]}, "run_times": {"this_property": ["r²SCAN single point, 2 runs (72 atoms): 12 s (18 k-points) and 26 s (60 k-points) on 16 vCPUs (AMD EPYC).", "r²SCAN single point with band energies, 2 runs (72 atoms, 18 k-points): 19 s (bands at 8 k-points) and 35 s (bands at 37 k-points) on 16 vCPUs (AMD EPYC).", "r²SCAN+SOC single point with band energies (72 atoms, 18 k-points, with a search for the band edges over many further k-points): 63 s on 16 vCPUs (AMD EPYC).", "Together these used 41 vCPU-minutes."]}}